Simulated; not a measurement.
{"formula": "C17H14O4", "space_group": "P-1", "property": "relaxed structure and formation energy", "method": {"name": "r²SCAN+rVV10", "program": "dft", "known_error": "On molecular and organic crystals with hydrogen in our tests, none with a Hubbard U, it put 14 formation energies 0.1 eV per atom below their measured enthalpies, and made volumes 5% too small, on average. Its competing phases and elements may have used any of our builds. Put on one zero, their energies agreed within 0.13 meV per atom in nine of ten, but about one magnetic run in fifty ended in another state."}, "notes": ["The hull is built from a list of measured and predicted phases of these elements, in the same method. Most of those were relaxed by a learned potential and then loosely by DFT, which in a few left the potential's cell as it was.", "The formation energy leaves out zero-point energy, which matters with so much hydrogen.", "The cohesive energy is relative to free atoms, and not to free molecules.", "An organic compound can lie far above the hull and still keep, since its bonds change only over high barriers.", "The groups are judged by their atoms' distances, and leave out bonds to metals.", "A label such as C1 counts that element's sites, in the structure's order.", "The formation energy is relative to graphite, H₂ molecules and O₂ molecules.", "Our list of phases has no other structure of this formula, so none was compared."], "caution": "Some of these results are doubtful; see the notes after them.", "values": {"formation_energy_eV_per_atom": -0.172, "energy_above_hull_meV_per_atom": 249, "cohesive_energy_eV_per_atom": 5.18, "band_gap_eV": 1.89, "gap_is_direct": false, "least_direct_gap_eV": 1.94, "density_g_per_cm3": 1.53, "volume_Å3_per_atom": 8.74, "magnetic_order": "none", "covalent_groups_of_non_metals_per_formula_unit": {"C17H14O4": 1}, "dimensions_of_bonding": 0, "is_polar": false, "nearest_neighbours_Å": {"C–H": 1.08, "C–O": 1.24, "C–C": 1.35}, "neighbours": {"C1, C3, C13 and C17": "1 O at 1.24 to 1.36 Å and 2 C at 1.37 to 1.48 Å", "C2 and C15": "3 C at 1.40 to 1.48 Å", "C4, C5, C6, C7, C8, C9, C11, C14 and C16": "1 H at 1.08 to 1.09 Å and 2 C at 1.35 to 1.47 Å (C–C–C 117 to 127°)", "C10": "2 H at 1.09 Å (113° apart) and 2 O at 1.43 and 1.44 Å (O–C–O 107°)", "C12": "3 H at 1.09 Å and 1 O at 1.43 Å", "H1, H2, H3, H4, H5, H6, H7, H8, H9, H10, H11, H12, H13 and H14": "1 C at 1.08 to 1.09 Å", "O1, O2 and O4": "2 C at 1.35 to 1.44 Å (106 to 118° apart)", "O3": "1 C at 1.24 Å"}, "lowest_mixture_of_other_formulas": [{"formula": "C", "share_of_atoms": 0.443}, {"formula": "H2O", "space_group": "R-3", "share_of_atoms": 0.343, "formation_energy_eV_per_atom": -1.067, "structure_is_from": "the Materials Project"}, {"formula": "CH4", "space_group": "I-43m", "share_of_atoms": 0.214, "formation_energy_eV_per_atom": -0.258, "structure_is_from": "the Materials Project"}], "energy_above_that_mixture_meV_per_atom": 249}, "structure": {"cell": {"a": 6.07, "b": 7.194, "c": 14.255, "alpha": 87.57, "beta": 88.35, "gamma": 79.55}, "sites": [["C", "2i", 0.0114, 0.0861, 0.2267], ["C", "2i", 0.0377, 0.2697, 0.1808], ["C", "2i", 0.0705, 0.6237, 0.097], ["C", "2i", 0.1351, 0.4103, 0.8655], ["C", "2i", 0.1507, 0.5851, 0.8253], ["C", "2i", 0.2082, 0.7827, 0.2927], ["C", "2i", 0.2134, 0.9623, 0.262], ["C", "2i", 0.2426, 0.3069, 0.1445], ["C", "2i", 0.2374, 0.4229, 0.5984], ["C", "2i", 0.2402, 0.9138, 0.5426], ["C", "2i", 0.2599, 0.4811, 0.1022], ["C", "2i", 0.2762, 0.8418, 0.0223], ["C", "2i", 0.2707, 0.6061, 0.5824], ["C", "2i", 0.358, 0.4602, 0.354], ["C", "2i", 0.3892, 0.6486, 0.3344], ["C", "2i", 0.4093, 0.2972, 0.6419], ["C", "2i", 0.4687, 0.6627, 0.6054], ["H", "2i", 0.0508, 0.7332, 0.2853], ["H", "2i", 0.0859, 0.3787, 0.5769], ["H", "2i", 0.1468, 1.0169, 0.5901], ["H", "2i", 0.2033, 0.4154, 0.3371], ["H", "2i", 0.2367, 0.9872, 0.9953], ["H", "2i", 0.2772, 0.2949, 0.8665], ["H", "2i", 0.2538, 0.9713, 0.4712], ["H", "2i", 0.3086, 0.6117, 0.7951], ["H", "2i", 0.3407, 0.7493, 0.9653], ["H", "2i", 0.3668, 0.0192, 0.264], ["H", "2i", 0.3926, 0.1991, 0.1494], ["H", "2i", 0.3989, 0.8287, 0.078], ["H", "2i", 0.4204, 0.5067, 0.0751], ["H", "2i", 0.3859, 0.1539, 0.6585], ["O", "2i", 0.0698, 0.798, 0.0587], ["O", "2i", 0.1287, 0.7532, 0.542], ["O", "2i", 0.1772, 0.9556, 0.7628], ["O", "2i", 0.46, 0.8478, 0.5781]], "relaxed_in": "r²SCAN+rVV10", "before_relaxation": {"source": "a measured one from the Crystallography Open Database", "space_group": "P-1", "cell": {"a": 6.099, "b": 7.463, "c": 14.932, "alpha": 84.18, "beta": 89.65, "gamma": 79.9}, "sites": [["C", "2i", 0.0113, 0.0912, 0.2263], ["C", "2i", 0.0383, 0.2733, 0.1821], ["C", "2i", 0.0735, 0.6194, 0.0988], ["C", "2i", 0.1265, 0.4129, 0.8622], ["C", "2i", 0.1432, 0.5828, 0.8223], ["C", "2i", 0.2077, 0.791, 0.2914], ["C", "2i", 0.2123, 0.9654, 0.2637], ["C", "2i", 0.2382, 0.3082, 0.1454], ["C", "2i", 0.242, 0.424, 0.5957], ["C", "2i", 0.2515, 0.9011, 0.5424], ["C", "2i", 0.2563, 0.4786, 0.1027], ["C", "2i", 0.2716, 0.8366, 0.0224], ["C", "2i", 0.2771, 0.6014, 0.5807], ["C", "2i", 0.357, 0.4722, 0.3512], ["C", "2i", 0.3895, 0.6549, 0.334], ["C", "2i", 0.4119, 0.2973, 0.6398], ["C", "2i", 0.4728, 0.651, 0.6069], ["H", "2i", 0.082, 0.747, 0.2847], ["H", "2i", 0.111, 0.3902, 0.5773], ["H", "2i", 0.174, 0.987, 0.584], ["H", "2i", 0.2253, 0.437, 0.3347], ["H", "2i", 0.229, 0.967, 0.998], ["H", "2i", 0.2486, 0.3185, 0.8634], ["H", "2i", 0.266, 0.959, 0.4836], ["H", "2i", 0.278, 0.6031, 0.7975], ["H", "2i", 0.305, 0.762, 0.9773], ["H", "2i", 0.345, 0.0094, 0.2679], ["H", "2i", 0.3624, 0.2153, 0.1496], ["H", "2i", 0.384, 0.829, 0.0679], ["H", "2i", 0.3901, 0.4986, 0.0768], ["H", "2i", 0.3919, 0.1766, 0.6521], ["O", "2i", 0.0728, 0.7923, 0.0603], ["O", "2i", 0.1374, 0.7501, 0.5399], ["O", "2i", 0.1737, 0.9506, 0.7662], ["O", "2i", 0.466, 0.8347, 0.582]]}}, "measured": ["Measured at 297 K: a = 6.099 Å, b = 7.463 Å, c = 14.932 Å, α = 84.18°, β = 89.65° and γ = 79.90° (Vencato et al., Acta Crystallographica E, 2006; COD 2208250). The relaxed volume is 8.1% smaller. In the measured cell, the relaxed fractional coordinates put every atom but H within 0.11 Å of its measured place, and every H within 0.29 Å. A measured place of H is often rough, above all where it was found with X-rays, which hardly see H and put it too near the atom that it is bonded to."], "notes_on_the_results": {"notes": ["DFT reaches this structure both by itself and after a learned potential has taken the relaxation's first steps. No distortion of lower symmetry was looked for, except any that an order of spins or orbitals brings, so the crystal may be unstable against one.", "Its volume ends 8% smaller than in the measured structure from which it began. The calculation leaves out thermal and zero-point expansion.", "The strongest bonds, judged by their lengths, form separate C₁₇H₁₄O₄ groups, and the shortest contact between those is H–H at 2.16 Å. Between atoms other than H it is O–O at 3.15 Å.", "No moments survive from a start with parallel spins.", "The band gap is indirect, from a point near k = (0.23, 0.5, −0.21) to the zone-boundary point k = (0.5, 0, 0.5). The least direct gap lies at the zone-boundary point k = (0.5, 0, 0.5). Here k is in the reciprocal axes of the conventional cell.", "In our tests on crystals of molecules, so narrow a gap in r²SCAN+rVV10 was typically 25 to 40% narrower than HSE06's, which may itself be too narrow."]}, "run_times": {"relaxation_and_ground_state": ["The learned potential PET-MAD, first guess at the structure, which DFT may not use (70 atoms): 42 s on 4 vCPUs (AMD EPYC).", "r²SCAN+rVV10 single point, 2 runs (70 atoms, 18 k-points, spin-polarised): 19 s each on 16 vCPUs (AMD EPYC).", "r²SCAN+rVV10 relaxation, 5 runs (70 atoms): from 18 s (16 k-points, 2 steps) to 41 s (12 k-points, 9 steps) on 16 vCPUs, summing to 2.4 min.", "r²SCAN+rVV10 single point with band energies, 2 runs (70 atoms, 16 k-points): 15 s (bands at 29 k-points) and 19 s (bands at 72 k-points) on 16 vCPUs (AMD EPYC).", "Together these used 60 vCPU-minutes."]}}